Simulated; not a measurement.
{"formula": "Ti2AgSn", "space_group": "P4/mmm", "property": "plasma frequency and Fermi velocity", "method": {"name": "r²SCAN", "program": "The DFT code and BoltzTraP2 26.3.1", "known_error": "In our tests on 28 metals, its plasma frequencies missed the measured ones by 13% in the median and were mostly too high, most of all in the magnets Fe and FeSn, at 1.7 and 2.6 times the measured."}, "notes": ["BoltzTraP2 interpolated the bands from 354 irreducible k-points. The sums over the Fermi surface are at 300 K, without spin–orbit coupling. The plasma frequency is Drude's, unscreened. All electrons are taken to have one mean free path λ, which isn't calculated. Correlations that make electrons heavier are left out.", "These are the figures of the magnetic order that is given, and can change much with that order.", "The remaining notes are on the crystal's structure and ground state.", "r²SCAN can give a metal moments that are too large, or that the real one lacks, and can choose the wrong order."], "values": {"plasma_frequency_eV": 3.02, "rms_fermi_velocity_1e5_m_per_s": 4.7, "resistivity_times_mean_free_path_1e-16_ohm_m2": 26.9, "lowest_plasma_frequency_eV": 1.29, "highest_plasma_frequency_eV": 3.58, "resistivity_times_mean_free_path_along_best_axis_1e-16_ohm_m2": 20.0, "resistivity_times_mean_free_path_along_worst_axis_1e-16_ohm_m2": 86.6}, "structure": {"cell": {"a": 4.122, "c": 4.286}, "sites": [["Ti", "2e", 0, 0.5, 0.5], ["Ag", "1a", 0, 0, 0], ["Sn", "1c", 0.5, 0.5, 0]], "relaxed_in": "r²SCAN", "starting_structure": "a calculated one from the Alexandria database"}, "ground_state": {"method": "r²SCAN", "program": "dft", "energy_above_hull_meV_per_atom": 58, "magnetic_order": "antiferromagnetic"}, "notes_on_the_results": {"notes": ["The plasma frequency is 3.58 eV in the ab plane and 1.29 along c, with a root mean square of 3.02. On their own k-mesh, these sums have 0.29 states per eV and atom at the Fermi level.", "The resistivity times λ is 20.0 × 10⁻¹⁶ Ω m² in the ab plane and 86.6 along c, with a harmonic mean of 26.9."]}, "run_times": {"this_property": ["r²SCAN single point with band energies, 5 runs (8 atoms, 576 k-points, spin-polarised): from 19 s (bands at 147 k-points) to 31 s (bands at 320 k-points) on 16 vCPUs (AMD EPYC), summing to 2.1 min.", "BoltzTraP2, band interpolation and Boltzmann transport, 3 runs (8 atoms, 12 bands): from 6 s (60 irreducible k-points) to 8 s (147 irreducible k-points) on 4 vCPUs (AMD EPYC), summing to 21 s.", "Together these used 35 vCPU-minutes."]}}